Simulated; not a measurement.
{"formula": "La8IrAs3Te4", "space_group": "R-3m", "property": "electric field gradients and quadrupole couplings", "method": {"name": "r²SCAN+rVV10", "program": "dft", "known_error": "In our tests on 74 crystals, none a known magnet or with a U, 83 quadrupole couplings lay typically 10% from the measured ones, but small ones can be far off, and in four salts with nearly degenerate d orbitals Fe's Mössbauer splittings were mostly 1.6 to 3 times too large."}, "notes": ["Spin–orbit coupling is left out, which can move the gradients at and beside Ir and Te. In our tests it moved some heavy elements' by next to nothing, and Bi's in Bi₂Se₃ by over half.", "The gradients are those of the magnetic state, whose order, uneven filling of the orbitals or slight distortion can give a site a gradient or an asymmetry that the structure's symmetry forbids."], "caution": "Some of these results are doubtful; see the notes after them.", "values": {"sites": null}, "structure": {"cell": {"a": 8.846, "c": 22.279}, "sites": [["La", "6c", 0, 0, 0.2585], ["La", "18h", 0.1602, 0.8398, 0.0723], ["Ir", "3a", 0, 0, 0], ["As", "9e", 0.5, 0, 0], ["Te", "3b", 0, 0, 0.5], ["Te", "9d", 0.5, 0, 0.5]], "relaxed_in": "r²SCAN+rVV10", "starting_structure": "a calculated one from the Alexandria database"}, "ground_state": {"method": "r²SCAN+rVV10", "program": "dft", "energy_above_hull_meV_per_atom": 20, "magnetic_order": "ferromagnetic", "kind_of_order_is_decided_in_this_method": false}, "notes_on_the_results": {"notes": ["The gradients are for atoms at rest. Vzz is the tensor's principal value of largest size, in 10²¹ V/m², and η its asymmetry. C_Q is the size of eQVzz/h, for ¹⁹¹Ir, which has spin 3/2 and Q = +816 mb (Stone, IAEA, INDC(NDS)-0833, 2021). A site's number counts its element's sites in the structure's order. None is given as a value, since a gradient at Ir didn't settle.", "The gradient at Ir didn't settle, since its Vzz of about +1.41 changes by 0.58 on a coarser mesh of k-points.", "Vzz at other sites: La1 +0.57, La2 +2.66, As −1.81, Te1 +1.52, Te2 +2.45.", "At another element's site that isn't called unsure, a coarser mesh of k-points may change the gradient by up to a quarter, or by 0.04 × 10²¹ V/m² where it is small.", "The remaining notes are on the crystal's structure and ground state.", "The magnetic order is undecided, since a rougher run with opposed spins, which are slight within the atomic spheres, ended near or below parallel spins and wasn't followed up. DFT often gives a metal weak moments that the real one lacks, so this one's may not be real."]}, "run_times": {"this_property": ["r²SCAN+rVV10 single point with electric field gradients, 2 runs (16 atoms, spin-polarised, 800 eV cutoff): 3.2 min (6×6×6 k-mesh) and 4.6 min (432 k-points) on 16 vCPUs (AMD EPYC)."]}}